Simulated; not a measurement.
{"material": "LuSi on CdS(000-1)", "family": "metallic compounds on III–V and II–VI semiconductors", "design": {"semiconductor": "CdS", "face": "(000-1)", "contact": "LuSi"}, "name": "LuSi on CdS(000-1)", "semiconductor": "CdS", "semiconductor_face": "(000-1)", "contact": "LuSi", "contact_structure": "CrB type", "contact_space_group": "Cmcm", "spin": "none, so any magnetic order is left out", "terminating_element": null, "segregated_element": null, "method": "Periodic cells of alternating semiconductor and contact, each with two interfaces and its own orientation of the contact, which takes the strain. The learned potential PET-MAD chose each cell's endings and arrangement. Our DFT code then relaxed all but the semiconductor's middle in r²SCAN (PAW, 480 eV). A barrier joins r²SCAN's Fermi level to the bulk's HSE06 band edges through the electrostatic potential in that middle, with spin–orbit coupling in the valence edge. It is the named face's, and the interface energy is the mean of that face's and the opposite one's. The interface energy is against the bulk semiconductor and the strained contact, whose strain energy is the learned potential's, at the chemical potentials given, which are in the middle of any range that is left free, and against the pure element for any added atoms. That with no reservoir has each cell at the potentials that favour it least, of those that the two crystals allow. A relaxation has settled once its forces are under 0.12 eV/Å and the next step promises under 0.03 eV, or once they are under 0.35 eV/Å and two steps have gained under 0.03 eV.", "check_against_measurements": {"summary": "This method failed its comparison with measurements on such contacts. Against 47 published barriers of cleanly laid contacts on III–V crystals, nearly all pure metals and two on an antimony-covered face, it was 0.30 eV off (root mean square), and 0.19 eV too low on average. The difference between two contacts on one crystal was 0.22 eV off, which is worse than the 0.17 eV of predicting none, though the difference between two semiconductors under one metal did beat that. These compounds, the ordered alloys and interface energies are unchecked. So these values are this method's, and aren't known to be a real contact's.", "properties": {}}, "known_limit": "Where our DFT code holds a lanthanide's 4f shell in the core, it uses pslibrary's PAW files with an added f projector. That projector was set by agreement with VASP, so a repeat in VASP isn't wholly independent.", "notes": ["on this polar face the barrier is rough, as the potential's slope in the semiconductor's middle is followed in a straight line to the face", "the 4f electrons of Lu are held in the core, as for a trivalent atom", "every interface is clean and at 0 K; the search lets the outer 3 to 4 Å of each crystal mix, which for a reactive metal can take up most or all of the contact, as that may be only 11 Å thick", "the search is short and can miss the lowest arrangement, and the barriers have no image lowering or band bending", "the k-mesh is shifted to leave out the zone's centre, so states at a band's very edge aren't sampled; a negative barrier means that the Fermi level lies in the band, and its size is rough", "VASP supplied the band edges' small steps from the k-mesh to the true extrema, and the spin–orbit shift", "the search could add or remove outer atoms, so the element that meets the contact needn't be the one that usually ends this face", "the comparison with measurements above has no II–VI crystal; in a separate one, electron barriers on ZnS, ZnTe and CdTe were nearly 0.4 eV too low"], "caution": "Some of these results are doubtful; see the notes after them.", "electron_barrier_eV": -0.23, "hole_barrier_eV": 2.39, "hse06_band_gap_eV": 2.16, "interface_energy_J_per_m2": -2.09, "interface_energy_with_no_reservoir_J_per_m2": -0.27, "values_are": "means over the cells", "cells_without_a_result": 0, "barrier_standard_error_eV": 0.14, "barrier_standard_error_is": "from the 0.14 eV by which such a contact's cells usually scatter", "chemical_potentials_against_the_elements_eV": {"Cd": -0.81, "S": -0.81, "Lu": -0.87, "Si": -0.87}, "cells": [{"contact_face": "(010)", "contact_strains_percent": [0.4, -3.7], "area_angstrom2": 60.2, "formula": "Cd28Lu27S33Si16", "electron_barrier_eV": -0.23, "hole_barrier_eV": 2.39, "interface_energy_J_per_m2": -2.09, "rough_electron_barrier_at_the_opposite_face_eV": -0.27, "depth_of_the_deepest_atom_whose_bonding_differs_from_the_bulks_angstrom": 6.8, "k_mesh": [4, 4, 1], "largest_force_eV_per_angstrom": 0.071, "relaxation_settled": true, "thickest_mixed_layer_angstrom": 2.8, "contact_atoms": 43, "contact_atoms_over_3.6_angstrom_from_the_semiconductors": 24, "structure_from_the_learned_potential": {"lattice_angstrom": [[8.341, 0.0, 0.0], [4.17, 7.223, 0.0], [-4.834, -3.486, 40.34]], "species": ["Si", "Si", "Si", "Si", "Lu", "Lu", "Lu", "Lu", "Lu", "Lu", "Lu", "S", "S", "S", "S", "S", "S", "Lu", "S", "Lu", "Cd", "Cd", "S", "Cd", "S", "Cd", "Cd", "Cd", "Cd", "Cd", "S", "S", "S", "S", "Cd", "Cd", "Cd", "Cd", "S", "S", "S", "S", "Cd", "Cd", "Cd", "Cd", "S", "S", "S", "S", "Cd", "Cd", "Cd", "Cd", "S", "S", "S", "S", "Cd", "Cd", "Cd", "Cd", "S", "S", "S", "S", "Cd", "Cd", "Cd", "Lu", "Lu", "Cd", "S", "S", "S", "S", "Lu", "Lu", "Lu", "Lu", "Lu", "Lu", "Lu", "Lu", "Si", "Si", "Si", "Si", "Si", "Si", "Si", "Si", "Lu", "Lu", "Lu", "Lu", "Lu", "Lu", "Lu", "Lu", "Si", "Si", "Si", "Si"], "cartesian_positions_angstrom": [[11.748, 6.342, -16.309], [5.496, 2.72, -16.204], [8.639, 4.544, -16.162], [2.354, 0.912, -16.145], [2.901, 3.637, -15.629], [8.097, 1.82, -15.637], [6.0, 5.424, -15.646], [9.157, 7.246, -15.61], [5.485, 2.689, -13.325], [8.8, 4.684, -13.154], [2.157, 0.748, -13.1], [2.958, 3.47, -12.999], [8.069, 2.091, -13.018], [6.15, 5.271, -13.048], [4.783, 0.132, -12.959], [0.944, 0.089, -10.685], [5.49, 2.903, -10.682], [3.875, 4.915, -10.644], [9.492, 4.446, -10.484], [8.009, 2.312, -10.289], [4.681, 1.044, -9.082], [8.554, 5.754, -8.294], [4.197, 4.94, -8.073], [1.665, 0.336, -8.076], [7.166, 1.596, -7.942], [6.534, 4.054, -7.651], [6.256, 1.204, -5.5], [8.341, 4.816, -5.5], [2.085, 1.204, -5.5], [4.17, 4.816, -5.5], [0.0, 0.0, -4.666], [10.426, 3.612, -4.666], [8.341, 7.223, -4.666], [6.256, 3.612, -4.666], [0.0, 0.0, -2.112], [10.426, 3.612, -2.112], [8.341, 7.223, -2.112], [6.256, 3.612, -2.112], [6.256, 1.204, -1.277], [8.341, 4.816, -1.277], [2.085, 1.204, -1.277], [4.17, 4.816, -1.277], [6.256, 1.204, 1.277], [8.341, 4.816, 1.277], [2.085, 1.204, 1.277], [4.17, 4.816, 1.277], [0.0, 0.0, 2.112], [10.426, 3.612, 2.112], [8.341, 7.223, 2.112], [6.256, 3.612, 2.112], [0.0, 0.0, 4.666], [10.426, 3.612, 4.666], [8.341, 7.223, 4.666], [6.256, 3.612, 4.666], [6.256, 1.204, 5.5], [8.341, 4.816, 5.5], [2.085, 1.204, 5.5], [4.17, 4.816, 5.5], [2.057, 1.167, 8.002], [4.185, 4.814, 8.006], [6.277, 1.215, 8.01], [8.403, 4.847, 8.038], [2.113, 3.568, 8.881], [4.148, 7.191, 8.9], [6.299, 3.643, 8.94], [4.167, 0.051, 8.987], [9.518, 2.226, 11.251], [7.154, 0.074, 11.295], [3.508, 4.152, 11.38], [4.017, 0.901, 11.489], [6.614, 3.271, 11.512], [9.049, 5.221, 11.736], [4.845, 6.468, 14.113], [3.794, 1.047, 14.144], [6.909, 2.899, 14.15], [10.075, 4.64, 14.265], [1.175, 1.946, 14.303], [6.407, 0.136, 14.333], [4.306, 3.767, 14.373], [7.441, 5.588, 14.393], [4.836, 6.473, 16.754], [6.922, 2.855, 16.762], [3.797, 1.051, 16.764], [10.05, 4.661, 16.822], [6.4, 0.153, 17.296], [1.19, 1.95, 17.297], [7.439, 5.57, 17.304], [4.322, 3.76, 17.306], [7.964, 1.051, 18.948], [2.754, 2.852, 18.965], [5.88, 4.664, 18.953], [9.005, 6.474, 18.966], [8.485, 3.758, 19.628], [3.274, 5.566, 19.64], [2.229, 0.147, 19.633], [5.359, 1.954, 19.623], [7.962, 1.041, 21.815], [2.748, 2.854, 21.84], [5.87, 4.665, 21.819], [9.005, 6.467, 21.84], [8.491, 3.766, 22.492], [3.265, 5.559, 22.505], [2.231, 0.147, 22.5], [5.344, 1.95, 22.49]]}, "structure_relaxed_in_r2scan": {"lattice_angstrom": [[8.341, 0.0, 0.0], [4.17, 7.223, 0.0], [-4.841, -3.479, 40.338]], "species": ["Si", "Si", "Si", "Si", "Lu", "Lu", "Lu", "Lu", "Lu", "Lu", "Lu", "S", "S", "S", "S", "S", "S", "Lu", "S", "Lu", "Cd", "Cd", "S", "Cd", "S", "Cd", "Cd", "Cd", "Cd", "Cd", "S", "S", "S", "S", "Cd", "Cd", "Cd", "Cd", "S", "S", "S", "S", "Cd", "Cd", "Cd", "Cd", "S", "S", "S", "S", "Cd", "Cd", "Cd", "Cd", "S", "S", "S", "S", "Cd", "Cd", "Cd", "Cd", "S", "S", "S", "S", "Cd", "Cd", "Cd", "Lu", "Lu", "Cd", "S", "S", "S", "S", "Lu", "Lu", "Lu", "Lu", "Lu", "Lu", "Lu", "Lu", "Si", "Si", "Si", "Si", "Si", "Si", "Si", "Si", "Lu", "Lu", "Lu", "Lu", "Lu", "Lu", "Lu", "Lu", "Si", "Si", "Si", "Si"], "cartesian_positions_angstrom": [[11.754, 6.342, -16.28], [5.501, 2.716, -16.17], [8.642, 4.536, -16.133], [2.364, 0.914, -16.1], [2.909, 3.652, -15.616], [8.104, 1.809, -15.628], [5.994, 5.426, -15.641], [9.171, 7.236, -15.601], [5.496, 2.688, -13.288], [8.798, 4.677, -13.142], [2.175, 0.738, -13.1], [2.962, 3.471, -12.994], [8.085, 2.077, -13.018], [6.16, 5.267, -13.054], [4.792, 0.127, -12.965], [0.962, 0.048, -10.652], [5.51, 2.922, -10.652], [3.875, 4.888, -10.645], [9.502, 4.408, -10.465], [8.017, 2.276, -10.347], [4.72, 1.052, -9.036], [8.662, 5.726, -8.321], [4.155, 4.899, -8.062], [1.728, 0.321, -8.086], [7.172, 1.62, -7.933], [6.539, 4.091, -7.687], [6.256, 1.204, -5.5], [8.341, 4.816, -5.5], [2.085, 1.204, -5.5], [4.17, 4.816, -5.5], [0.0, 0.0, -4.666], [10.426, 3.612, -4.666], [8.341, 7.223, -4.666], [6.256, 3.612, -4.666], [0.0, 0.0, -2.112], [10.426, 3.612, -2.112], [8.341, 7.223, -2.112], [6.256, 3.612, -2.112], [6.256, 1.204, -1.277], [8.341, 4.816, -1.277], [2.085, 1.204, -1.277], [4.17, 4.816, -1.277], [6.256, 1.204, 1.277], [8.341, 4.816, 1.277], [2.085, 1.204, 1.277], [4.17, 4.816, 1.277], [0.0, 0.0, 2.112], [10.426, 3.612, 2.112], [8.341, 7.223, 2.112], [6.256, 3.612, 2.112], [0.0, 0.0, 4.666], [10.426, 3.612, 4.666], [8.341, 7.223, 4.666], [6.256, 3.612, 4.666], [6.256, 1.204, 5.5], [8.341, 4.816, 5.5], [2.085, 1.204, 5.5], [4.17, 4.816, 5.5], [2.04, 1.15, 8.024], [4.175, 4.797, 8.025], [6.277, 1.218, 8.04], [8.407, 4.839, 8.07], [2.111, 3.548, 8.832], [4.138, 7.17, 8.886], [6.297, 3.637, 8.938], [4.165, 0.053, 8.995], [9.506, 2.259, 11.32], [7.169, 0.129, 11.317], [3.47, 4.132, 11.404], [3.988, 0.865, 11.513], [6.614, 3.294, 11.522], [9.075, 5.215, 11.747], [4.845, 6.477, 14.139], [3.793, 1.064, 14.154], [6.904, 2.915, 14.14], [10.071, 4.655, 14.299], [1.183, 1.96, 14.357], [6.382, 0.138, 14.345], [4.309, 3.783, 14.407], [7.433, 5.609, 14.428], [4.823, 6.477, 16.763], [6.916, 2.851, 16.761], [3.793, 1.053, 16.767], [10.046, 4.667, 16.842], [6.391, 0.158, 17.29], [1.184, 1.952, 17.29], [7.432, 5.568, 17.306], [4.318, 3.76, 17.296], [7.96, 1.05, 18.942], [2.757, 2.853, 18.963], [5.874, 4.661, 18.948], [8.999, 6.468, 18.96], [8.483, 3.755, 19.625], [3.27, 5.564, 19.634], [2.233, 0.153, 19.622], [5.35, 1.948, 19.618], [7.958, 1.045, 21.819], [2.748, 2.853, 21.854], [5.872, 4.664, 21.826], [9.004, 6.469, 21.855], [8.498, 3.77, 22.506], [3.275, 5.566, 22.534], [2.218, 0.135, 22.524], [5.339, 1.947, 22.497]]}}], "notes_on_the_results": {"notes": ["in cell 1 the two interfaces together are rich in the semiconductor's anions, as the search could choose among a face's endings and add atoms; a real contact with fewer to draw on could have another barrier", "at electron barriers under 0.18 eV the Fermi level is inside r²SCAN's own conduction band, whose electrons may hold the barrier up", "in its cell the two crystals have mixed, so the interface isn't abrupt: the barrier there is that of the mixed layer found, and not of the contact's own crystal and face, and the interface energy includes the heat of that reaction, as far as this thin cell and short search let it go", "the search could add or remove atoms at the chemical potentials given, as if from a reservoir, and the interface energy includes what that gained; had the two crystals been their only source, with pure elements left over, the same cells would give −0.27 J/m², or less if those elements reacted in turn", "the calculated gap is 0.2 to 0.4 eV narrower than the measured one"]}, "run_times": ["structure search with the learned potential PET-MAD, 3 runs (104 to 135 atoms): 565 to 924 s each on 16 vCPUs (AMD EPYC).", "r²SCAN relaxation in our DFT code (104 atoms): 421 s on 16 vCPUs (Intel Xeon).", "r²SCAN single point in our DFT code (104 atoms): 895 s on 16 vCPUs (Intel Xeon)."]}